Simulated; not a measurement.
{"formula": "C12H24N3O12Sm", "space_group": "R3", "property": "relaxed structure and formation energy", "method": {"name": "r²SCAN+rVV10", "program": "our DFT code", "known_error": "On molecular and organic crystals with hydrogen in our tests, none with a Hubbard U, it put 14 formation energies 0.1 eV per atom below their measured enthalpies, and made volumes 5% too small, on average. Its competing phases and elements may have used any of our builds. Put on one zero, their energies agreed within 0.13 meV per atom in nine of ten, but about one magnetic run in fifty ended in another state."}, "notes": ["The hull is built from a list of measured and predicted phases of these elements, in the same method. Most of those were relaxed by a learned potential and then loosely by DFT, which in a few left the potential's cell as it was.", "The formation energy leaves out zero-point energy, which matters with so much hydrogen, and in our tests those of compounds rich in N–H bonds lay 0.06 to 0.19 eV per atom below their measured enthalpies.", "An organic compound can lie far above the hull and still keep, since its bonds change only over high barriers.", "The groups are judged by their atoms' distances, and leave out bonds to metals.", "A label such as H1 counts that element's sites, in the structure's order.", "Our list of phases has no other structure of this formula, so none was compared.", "Sm is calculated as trivalent, with its 4f electrons held in the core, so their moment and levels are left out. Its PAW file is pslibrary's, regenerated with an added f projector that was set by agreement with VASP.", "Holding 4f in the core leaves false steps in formation energy from one lanthanide to the next. In our tests against measurement, and relative to La₂O₃, the sesquioxides in plain r²SCAN are bound too weakly by 0.4 eV for each Pr, 0.25 for Nd and 0.1 for Sm, and too strongly by up to 0.1 for Tb to Er and 0.2 for Tm. Gd's and Lu's, with 4f in the valence, are 0.15 and 0.2 too weak on that scale. The steps are smaller in alloys. The energy above the hull mostly cancels these steps. A frozen 4f shell overstates the lanthanides' contraction. In our r²SCAN tests against measured cells, insulators' volumes were typically 2% too large with Pr or Nd and 1 to 2% too small with Dy to Tm, against 0.5% too large with Y, La or Lu. Sm's empty 4f level may really lie below the conduction band, and narrow the gap.", "The gap in r²SCAN+rVV10 is usually too narrow, unless a real 4f level lies inside it."], "structure": {"cell": {"a": 16.011, "c": 5.942}, "sites": [["N", "9b", 0.0707, 0.8157, 0.006], ["H", "9b", 0.0093, 0.1126, -0.0306], ["H", "9b", 0.0283, 0.3966, 0.8397], ["H", "9b", 0.0282, 0.4853, 1.0169], ["H", "9b", 0.0185, 0.7307, 0.7154], ["H", "9b", 0.0435, 0.8261, 0.1511], ["H", "9b", 0.1517, 0.7302, 0.5244], ["H", "9b", 0.1426, 0.4145, 0.2241], ["H", "9b", 0.1877, 0.0591, 0.1385], ["Sm", "3a", 0, 0, 0.3938], ["C", "9b", 0.0139, 0.5016, 0.6591], ["C", "9b", 0.0118, 0.7863, 0.8065], ["C", "9b", 0.0327, 0.8672, 0.6429], ["C", "9b", 0.1126, 0.3372, 0.1998], ["O", "9b", -0.0036, 0.8439, 0.4488], ["O", "9b", 0.0452, 0.1243, 0.7025], ["O", "9b", 0.1169, 0.0206, 0.1202], ["O", "9b", 0.1588, 0.3599, 0.8101]], "relaxed_in": "r²SCAN+rVV10", "before_relaxation": {"source": "a measured one from the Crystallography Open Database", "space_group": "R3", "cell": {"a": 16.58, "c": 5.978}, "sites": [["N", "9b", 0.0779, 0.8226, 0], ["H", "9b", 0.003, 0.112, 0.0049], ["H", "9b", 0.0169, 0.401, 0.848], ["H", "9b", 0.0223, 0.4832, 0.9894], ["H", "9b", 0.032, 0.748, 0.6979], ["H", "9b", 0.062, 0.833, 0.1149], ["H", "9b", 0.1413, 0.7057, 0.5216], ["H", "9b", 0.1468, 0.4066, 0.2237], ["H", "9b", 0.1708, 0.051, 0.1479], ["Sm", "3a", 0, 0, 0.4016], ["C", "9b", 0.0112, 0.4988, 0.6569], ["C", "9b", 0.0203, 0.7937, 0.8009], ["C", "9b", 0.0365, 0.8726, 0.6434], ["C", "9b", 0.1164, 0.3407, 0.198], ["O", "9b", 0.0002, 0.8501, 0.4521], ["O", "9b", 0.0438, 0.1216, 0.706], ["O", "9b", 0.1147, 0.0216, 0.1262], ["O", "9b", 0.1633, 0.3653, 0.8142]]}}, "values": {"formation_energy_eV_per_atom": -0.803, "energy_above_hull_meV_per_atom": 89, "band_gap_eV": 5.44, "gap_is_direct": false, "least_direct_gap_eV": 5.5, "density_g_per_cm3": 2.09, "volume_Å3_per_atom": 8.46, "magnetic_order_without_4f_moments": "none", "covalent_groups_of_non_metals_per_formula_unit": {"C4H6NO3": 3, "H2O": 3}, "dimensions_of_bonding": 0, "is_polar": true, "nearest_neighbours_Å": {"H–O": 0.99, "N–H": 1.02, "H–C": 1.09, "C–O": 1.25, "Sm–O": 2.37}, "neighbours": {"N": "1 H at 1.02 Å and 2 C at 1.34 and 1.44 Å (C–N–C 120°)", "H1 and H8": "1 O at 0.99 Å, facing 1 O at 1.67 Å (O–H···O 171 to 173°)", "H2, H3, H4, H6 and H7": "1 C at 1.09 Å", "H5": "1 N at 1.02 Å, facing 1 O at 2.00 Å (N–H···O 176°)", "Sm": "9 O (3 at 2.37, 3 at 2.49 and 3 at 2.53 Å)", "C1": "1 O at 1.25 Å, 1 N at 1.34 Å and 1 C at 1.50 Å", "C2": "2 H at 1.09 Å (107° apart), 1 N at 1.44 Å and 1 C at 1.52 Å (N–C–C 115°)", "C3": "2 O at 1.26 and 1.27 Å (121° apart) and 1 C at 1.52 Å", "C4": "3 H at 1.09 Å and 1 C at 1.50 Å", "O1 and O2": "1 C at 1.26 to 1.27 Å and 1 Sm at 2.49 to 2.53 Å", "O3": "2 H at 0.99 Å (108° apart) and 1 Sm at 2.37 Å", "O4": "1 C at 1.25 Å"}, "lowest_mixture_of_other_formulas": [{"formula": "(NH4)2CO3·H2O", "space_group": "Pnma", "share_of_atoms": 0.49, "formation_energy_eV_per_atom": -0.855, "structure_is_from": "OQMD"}, {"formula": "C", "share_of_atoms": 0.202}, {"formula": "H2O", "space_group": "R-3", "share_of_atoms": 0.173, "formation_energy_eV_per_atom": -1.067, "structure_is_from": "the Materials Project"}, {"formula": "Sm(OH)3", "space_group": "P6_3/m", "share_of_atoms": 0.135, "formation_energy_eV_per_atom": -2.14, "structure_is_from": "the Materials Project"}], "energy_above_that_mixture_meV_per_atom": 89}, "measured": ["Measured at 298 K: a = 16.580 Å and c = 5.978 Å (Kameshwar et al., Acta Crystallographica E, 2007; COD 2215551). The relaxed volume is 7.3% smaller. In the measured cell, the relaxed fractional coordinates put every atom but H within 0.14 Å of its measured place, and every H within 0.36 Å. A measured place of H is often rough, above all where it was found with X-rays, which hardly see H and put it too near the atom that it is bonded to."], "notes_on_the_results": {"notes": ["DFT reaches this structure both by itself and after a learned potential has taken the relaxation's first steps. No distortion of lower symmetry was looked for, except any that an order of spins or orbitals brings, so the crystal may be unstable against one.", "Its volume ends 7% smaller than in the measured structure from which it began. The calculation leaves out thermal and zero-point expansion.", "The strongest bonds, judged by their lengths, form separate SmC₁₂O₁₂N₃H₂₄ groups, and the shortest contact between those is H–O at 1.67 Å. Between atoms other than H it is O–O at 2.65 Å.", "The formation energy is relative to N₂ molecules, H₂ molecules, rhombohedral Sm, graphite and O₂ molecules.", "No moments survive from a start with parallel spins.", "The band gap is indirect, from a point near k = (0.03, 0.97, 0.04) to the zone-boundary point k = (0.5, 0, 0.5). The least direct gap lies at the zone-boundary point k = (0.5, 0, 0.5). Here k is in the reciprocal axes of the conventional cell."]}, "run_times": {"relaxation_and_ground_state": ["The learned potential PET-OMat, first guess at the structure, which DFT may not use (52 atoms): 12 s on 4 vCPUs (Intel Xeon).", "Our DFT code, r²SCAN+rVV10 single point, 2 runs (52 atoms, spin-polarised): 10 s (20 k-points) and 29 s (28 k-points) on 16 vCPUs (Intel Xeon).", "Our DFT code, r²SCAN+rVV10 relaxation, 5 runs (52 atoms): from 13 s (16 k-points, 10 steps) to 24 s (112 k-points, 2 steps) on 16 vCPUs, summing to 98 s.", "Our DFT code, r²SCAN+rVV10 single point with band energies, 3 runs (52 atoms, 28 k-points): from 21 s (bands at 19 k-points) to 32 s (bands at 28 k-points) on 16 vCPUs (Intel Xeon), summing to 83 s.", "Together these used 59 vCPU-minutes."]}}